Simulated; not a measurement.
{"formula": "Ca2TaWO6", "space_group": "P2_1/c", "property": "magnetic ground state among collinear orders", "method": {"name": "r²SCAN+U (U = 3 eV on W)", "program": "dft", "known_error": "On oxides and halides with a U in our tests, it told rightly whether a magnet has a net moment or is an antiferromagnet in 158 of 184, missed measured ordered moments by 0.3 μB on average, and gave an order to 10 of 11 that really have none. Its competing phases and elements may have used any of our builds. Put on one zero, their energies agreed within 0.13 meV per atom in nine of ten, but about one magnetic run in fifty ended in another state."}, "notes": ["The moments are spins alone, and a site's is that within a sphere whose radius is about 0.4 of its atom's shortest bond. That holds only a third to three quarters of a 4d or 5d ion's spin.", "The values with spin–orbit coupling rest on a further run, with no atom moved and the spins started along c. All the others leave it out.", "The gap in r²SCAN+U may be too narrow, but a U on Mo or W can also open a gap in a crystal that is really a metal.", "The magnetic orders were compared without spin–orbit coupling, which is strong on W, and can change which is lowest."], "caution": "Some of these results are doubtful; see the notes after them.", "values": {"magnetic_order": "antiferromagnetic", "kind_of_order_is_decided_in_this_method": true, "net_moment_μB_per_formula_unit": 0.0, "site_moments_μB": {"W": [1.43, -1.43]}, "with_spin_orbit": {"sizes_of_spin_moments_μB": {"W": 1.4}}, "without_it_on_the_same_k_points": {"sizes_of_spin_moments_μB": {"W": 1.43}}, "list_of_orders": [{"order": "the ground state's order (spins opposed in none of the W–W pairs at 5.49 Å, half at 5.56 Å and all at 5.69 Å)", "energy_meV_per_magnetic_atom": -23}, {"order": "spins opposed in none of the W–W pairs at 5.49 Å, all at 5.56 Å and none at 5.69 Å", "energy_meV_per_magnetic_atom": -22}, {"order": "spins opposed in all of the W–W pairs at 5.49 Å, half at 5.56 Å and all at 5.69 Å", "energy_meV_per_magnetic_atom": -21}, {"order": "spins opposed in all of the W–W pairs at 5.49 Å, none at 5.56 Å and none at 5.69 Å", "energy_meV_per_magnetic_atom": -20}, {"order": "parallel spins", "energy_meV_per_magnetic_atom": 0}]}, "structure": {"cell": {"a": 5.483, "b": 5.69, "c": 9.558, "beta": 124.64}, "sites": [["Ca", "4e", 0.266, 0.0522, 0.7528], ["Ta", "2a", 0, 0, 0], ["W", "2d", 0.5, 0, 0.5], ["O", "4e", 0.1418, 0.0389, 0.2418], ["O", "4e", 0.2481, 0.7132, 0.0568], ["O", "4e", 0.3393, 0.1934, 0.0464]], "relaxed_in": "r²SCAN+U (U = 3 eV on W)", "starting_structure": "a calculated one from the Alexandria database"}, "ground_state": {"method": "r²SCAN+U", "program": "dft", "energy_above_hull_meV_per_atom": 65}, "notes_on_the_results": {"notes": ["By their coarse meshes of k-points, the list's energies can be several meV off.", "The lowest calculated mixture of competing phases rests on the fitted energy of W, with which that metal's compounds are usually off by 0.1 eV for each of its atoms, and seldom by over 0.3. Alloys and other metal-rich compounds of W are left out in r²SCAN+U, and one of them might lower the mixture.", "Spins are parallel out to 5.48 Å, and opposed in half of the W–W pairs at 5.56 Å and in half at 5.59 Å. The spins form (010) layers 2.8 Å apart, two up and two down.", "This is the lowest state found from nine collinear starts. The list's distances and energies, per W, are from rougher runs with fewer k-points, on the structure relaxed from parallel spins. With the two compared states relaxed and with the full k-points, this state lies 24 meV per W below parallel spins. In rougher runs, whose k-points may differ, another magnetic order lies only 1.1 meV per W above the one that is given, and has a gap in r²SCAN+U that is about 0.3 eV narrower. The list leaves out further states, from −18.4 up.", "By our own fit to the orders' energies, the couplings compete. So a non-collinear order, which this search leaves out, may be lower.", "The ground state's band edges weren't searched for again with spin–orbit coupling, so its gap with that may be too wide."]}}